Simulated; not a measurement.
{"formula": "Hf3PdZn2", "space_group": "P4mm", "property": "plasma frequency and Fermi velocity", "method": {"name": "r²SCAN", "program": "The DFT code and BoltzTraP2 26.3.1", "known_error": "In our tests on 28 metals, its plasma frequencies missed the measured ones by 13% in the median and were mostly too high, most of all in the magnets Fe and FeSn, at 1.7 and 2.6 times the measured."}, "notes": ["BoltzTraP2 interpolated the bands from 192 irreducible k-points. The sums over the Fermi surface are at 300 K, without spin–orbit coupling. The plasma frequency is Drude's, unscreened. All electrons are taken to have one mean free path λ, which isn't calculated. Correlations that make electrons heavier are left out."], "structure": {"cell": {"a": 3.332, "c": 9.736}, "sites": [["Hf", "1a", 0, 0, 0], ["Hf", "1a", 0, 0, 0.3378], ["Hf", "1b", 0.5, 0.5, 0.5384], ["Pd", "1b", 0.5, 0.5, 0.8452], ["Zn", "1a", 0, 0, 0.7055], ["Zn", "1b", 0.5, 0.5, 0.1658]], "relaxed_in": "r²SCAN", "starting_structure": "a calculated one from the Open Quantum Materials Database"}, "values": {"plasma_frequency_eV": 2.82, "rms_fermi_velocity_1e5_m_per_s": 3.23, "resistivity_times_mean_free_path_1e-16_ohm_m2": 22.0, "lowest_plasma_frequency_eV": 1.48, "highest_plasma_frequency_eV": 3.3, "resistivity_times_mean_free_path_along_best_axis_1e-16_ohm_m2": 16.8, "resistivity_times_mean_free_path_along_worst_axis_1e-16_ohm_m2": 59.0}, "ground_state": {"method": "r²SCAN", "program": "dft", "energy_above_hull_meV_per_atom": 19, "magnetic_order": "none"}, "notes_on_the_results": {"notes": ["The plasma frequency is 3.30 eV in the ab plane and 1.48 along c, with a root mean square of 2.82. On their own k-mesh, these sums have 0.53 states per eV and atom at the Fermi level.", "The resistivity times λ is 16.8 × 10⁻¹⁶ Ω m² in the ab plane and 59.0 along c, with a harmonic mean of 22.0."]}, "run_times": {"this_property": ["r²SCAN single point with band energies, 3 runs (6 atoms, 392 k-points): from 21 s (bands at 84 k-points) to 43 s (bands at 320 k-points) on 4 vCPUs (AMD EPYC), summing to 94 s.", "BoltzTraP2, band interpolation and Boltzmann transport, 2 runs (6 atoms): 2 s (3 bands, 84 irreducible k-points) and 3 s (4 bands, 192 irreducible k-points) on 4 vCPUs (AMD EPYC).", "Together these used 6.6 vCPU-minutes."]}}